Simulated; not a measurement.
{"formula": "Sr2MgZn2Sn2(PO4)4", "space_group": "P1", "property": "band gap", "method": {"name": "HSE06, without phonons or spin–orbit coupling, but for the values that name the coupling", "program": "dft", "known_error": "In our tests on 31 oxides and halides of Zn, Cd, Ga, In, Ge, Sn or Sb, HSE06's gap was nearly always narrower than the measured one, by 0.55 eV on average."}, "notes": ["HSE06's band edges were sought on its k-mesh, at points where the ground state's bands lie at or near their edges, and where its own levels pointed to a narrower gap. So a place that symmetry doesn't fix is usually taken from those bands, and is only rough.", "The change that spin–orbit coupling makes to the gap is from HSE06 made self-consistent with it.", "Coordinates of k are in the reciprocal axes of the conventional cell."], "caution": "The crystal's structure or ground state is in some doubt; see the notes after the results.", "structure": {"cell": {"a": 5.696, "b": 8.108, "c": 9.25, "alpha": 69.43, "beta": 78.15, "gamma": 85.81}, "sites": [["Sr", "1a", 0, 0, 0], ["Sr", "1a", 0.3197, 0.5628, 0.9475], ["Mg", "1a", 0.9558, 0.402, 0.7855], ["Zn", "1a", 0.1336, 0.0841, 0.3913], ["Zn", "1a", 0.3139, 0.345, 0.3825], ["Sn", "1a", 0.5665, 0.9508, 0.5087], ["Sn", "1a", 0.744, 0.5913, 0.3992], ["P", "1a", 0.3892, 0.7991, 0.2102], ["P", "1a", 0.5114, 0.2156, 0.7093], ["P", "1a", 0.7943, 0.3374, 0.1758], ["P", "1a", 0.9449, 0.7451, 0.7259], ["O", "1a", -0.0129, 0.8095, 0.8532], ["O", "1a", 0.1551, 0.6214, 0.6964], ["O", "1a", 0.205, 0.9288, 0.2566], ["O", "1a", 0.2669, 0.2569, 0.7964], ["O", "1a", 0.3312, 0.7838, 0.0625], ["O", "1a", 0.3801, 0.6111, 0.3432], ["O", "1a", 0.5039, 0.0261, 0.71], ["O", "1a", 0.5332, 0.3782, 0.1606], ["O", "1a", 0.5533, 0.3377, 0.5326], ["O", "1a", 0.6497, 0.8548, 0.1922], ["O", "1a", 0.7176, 0.2399, 0.7842], ["O", "1a", 0.7208, 0.6262, 0.7734], ["O", "1a", 0.81, 0.1569, 0.3103], ["O", "1a", 0.9013, 0.4839, 0.2149], ["O", "1a", 0.923, 0.8998, 0.5704], ["O", "1a", 0.9499, 0.3269, 0.0223]], "relaxed_in": "r²SCAN", "starting_structure": "a calculated one from the Materials Project"}, "values": {"band_gap_eV": 2.58, "gap_type": "indirect", "valence_top_at": "zone-boundary point k = (0, 0.5, 0)", "conduction_bottom_at": "zone-boundary point k = (0.5, 0, 0.5)", "least_direct_gap_eV": 2.76, "least_direct_gap_at": "near k = (0.33, −0.2, 0.47)", "band_gap_with_spin_orbit_eV": 2.57, "least_direct_gap_with_spin_orbit_eV": 2.74}, "ground_state": {"method": "r²SCAN", "program": "dft", "energy_above_hull_meV_per_atom": 106, "band_gap_eV": 2.15, "band_gap_with_spin_orbit_eV": 2.14, "magnetic_order": "none"}, "notes_on_the_results": {"notes": ["The remaining notes are on the crystal's structure and ground state.", "Learned potentials relaxed some other structures of this formula and put them higher, and DFT didn't calculate them, so one may still be lower."]}, "run_times": {"this_property": ["HSE06 single point with band energies (27 atoms, 36 k-points, bands at 7 k-points): 61 s on 32 vCPUs (AMD EPYC).", "HSE06 single point with band energies (27 atoms, 12 k-points, bands at 4 k-points): 31 s on 16 vCPUs (AMD EPYC).", "HSE06+SOC single point with band energies (27 atoms, 12 k-points, bands at 4 k-points): 2.7 min on 32 vCPUs (AMD EPYC).", "Together these used 2.1 vCPU-hours."]}}